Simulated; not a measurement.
{"film": "amorphous In–Ga oxide (In:Ga = 2:1)", "defect": "none", "method": "Plane-wave PAW DFT in VASP 6.6.1, with the potentials In_d, Ga_d_GW, Zn, O and H, at 450 eV, in a periodic amorphous cell of about 72 metal atoms, made self-consistent at the one k-point (¼, ¼, ¼). Each run begins with a rough one in PBEsol, which in a charged cell gives a BRMIX warning, as it starts from neutral atoms. Every run is a single point at a structure that r²SCAN relaxed in our DFT code, in a cell that a learned potential had quenched. r²SCAN and LAK are meta-GGAs, and HSE06 is a screened hybrid. A shift is a core electron's binding energy, as XPS sees it, less its element's mean in the perfect cell. An initial-state shift has no hole, and is that of the depth of r²SCAN's 1s level, for the metals too. A shift with the hole comes from the cost in total energy of taking an electron from one atom's O 1s, In 3d, Ga 2p or Zn 2p shell and out of the cell, while the valence electrons relax, without spin, and the atoms and the other core electrons are held. That cost less the 1s level's depth is set against its mean over eight O, or two atoms of that metal, drawn at random from the perfect cell, and the difference is added to the initial-state shift. So a cell's drawn atoms of one element have the same mean shift in every method, and the methods' agreement on the metals is partly by construction. The crystals were relaxed in r²SCAN in VASP, and then run likewise. In, Ga and Zn count as bonded to O within 2.65, 2.35 and 2.5 Å, and to H within 2.45, 2.2 and 2.25, and H to O within 1.3.", "film's_making": "The film is modelled by 8 cubic, periodic and stoichiometric cells of 180 atoms, with no surface and no hydrogen of their own. A learned potential cooled each from a melt, at 10 K/ps from 1,900 to 700 K, at no pressure. r²SCAN relaxed the cells to zero pressure, though a cube keeps a shear stress of about 1 GPa, and aged them: it put a vacancy (neutral, and +2) or a proton at each O, or a hydride beside each metal atom, relaxed, undid that and relaxed again, and kept any form that was over 0.04 eV lower with no O–O or metal–metal bond. A wider search can still find lower ones. A sputtered or ALD film isn't made so, and its structure may differ.", "known_errors": "An initial-state shift can have the wrong sign beside a defect: in our first 450 or so defects, r²SCAN's hole added 0.4 to 1.0 eV at a hydroxyl, and took 0.3 to 1.0 eV from a metal with trapped electrons, 0.2 ± 0.1 from a hydride's metal and 0.1 ± 0.2 from an O beside a vacancy. Beside a charged defect that was alone, with no free carriers, the shifts would be roughly 0.2 eV higher for each positive charge and lower for each negative one, which can be 100% of them, and that isn't added. The few drawn atoms leave the zero of the shifts with a hole unsure by about 0.04 eV, or 8% of a shift of 0.5 eV. In five defects' cells, a cutoff of 600 eV or four k-points moved r²SCAN's shifts by at most 0.01 eV, or 2% of their mean size. Between gases, such shifts were within about 5% of those of PySCF with all electrons, though each metal had only two or three gases. No larger cell was tried, and no second code has repeated a film.", "lab_check": "Against hydroxyls' measured O 1s shifts in eight crystalline hydroxides and oxyhydroxides, r²SCAN's were 14% (0.16 eV) off on average, mostly too small, which passes our bar of 25%. LAK's and HSE06's were 12% off. In amorphous InGaZnO₄, ZnGa₂O₄ and ZnAl₂O₄, seven separations of O 1s from a metal's line, less the same in that metal's own oxide, were 92% (0.23 eV) off in r²SCAN, which misses that bar, though the sources themselves scatter by 0.1 to 0.3 eV. The shifts of metal–metal bonds in GaSe and InSe had the right sign and were 33% too small, but are too few for a test. No shift at a vacancy or a hydride was checked.", "summary_of": "XPS shifts", "density_g/cm³": 6.44, "cells": 8, "the Ga 2p shift of an atom drawn at random, with the hole, in eV": {"values": 16, "mean": {"r²SCAN": 0.01, "LAK": 0.01, "HSE06": 0.01}, "standard_deviation": {"r²SCAN": 0.28, "LAK": 0.28, "HSE06": 0.29}, "least": {"r²SCAN": -0.67, "LAK": -0.67, "HSE06": -0.69}, "most": {"r²SCAN": 0.47, "LAK": 0.48, "HSE06": 0.47}, "mean_by_the_atom's_neighbours,_or_for_a_hydroxyl's_H_by_its_O's": {"4 O (7 values)": {"r²SCAN": 0.08, "LAK": 0.07, "HSE06": 0.08}, "5 O (8 values)": {"r²SCAN": 0.04, "LAK": 0.04, "HSE06": 0.04}}}, "the In 3d shift of an atom drawn at random, with the hole, in eV": {"values": 16, "mean": {"r²SCAN": -0.07, "LAK": -0.07, "HSE06": -0.07}, "standard_deviation": {"r²SCAN": 0.28, "LAK": 0.28, "HSE06": 0.28}, "least": {"r²SCAN": -0.43, "LAK": -0.44, "HSE06": -0.42}, "most": {"r²SCAN": 0.59, "LAK": 0.59, "HSE06": 0.59}, "mean_by_the_atom's_neighbours,_or_for_a_hydroxyl's_H_by_its_O's": {"5 O (7 values)": {"r²SCAN": 0.12, "LAK": 0.12, "HSE06": 0.13}, "6 O (9 values)": {"r²SCAN": -0.22, "LAK": -0.21, "HSE06": -0.22}}}, "the O 1s shift of an atom drawn at random, with the hole, in eV": {"values": 64, "mean": {"r²SCAN": 0.03, "LAK": 0.03, "HSE06": 0.03}, "standard_deviation": {"r²SCAN": 0.41, "LAK": 0.42, "HSE06": 0.42}, "least": {"r²SCAN": -0.69, "LAK": -0.72, "HSE06": -0.71}, "most": {"r²SCAN": 1.03, "LAK": 1.06, "HSE06": 1.05}, "mean_by_the_atom's_neighbours,_or_for_a_hydroxyl's_H_by_its_O's": {"In2Ga (10 values)": {"r²SCAN": -0.18, "LAK": -0.18, "HSE06": -0.19}, "In2Ga2 (10 values)": {"r²SCAN": 0.5, "LAK": 0.5, "HSE06": 0.51}, "In3 (7 values)": {"r²SCAN": -0.49, "LAK": -0.49, "HSE06": -0.5}, "In3Ga (18 values)": {"r²SCAN": 0.07, "LAK": 0.07, "HSE06": 0.07}, "In4 (12 values)": {"r²SCAN": -0.09, "LAK": -0.09, "HSE06": -0.08}, "InGa2 (6 values)": {"r²SCAN": 0.18, "LAK": 0.19, "HSE06": 0.17}}}, "the binding energy of O 1s less Ga 2p's, less the same in crystalline β-Ga₂O₃, in eV": {"values": 8, "mean": {"r²SCAN": -0.43, "LAK": -0.42, "HSE06": -0.42}, "standard_deviation": {"r²SCAN": 0.05, "LAK": 0.06, "HSE06": 0.05}, "least": {"r²SCAN": -0.51, "LAK": -0.52, "HSE06": -0.49}, "most": {"r²SCAN": -0.36, "LAK": -0.34, "HSE06": -0.34}}, "the binding energy of O 1s less In 3d's, less the same in crystalline In₂O₃, in eV": {"values": 8, "mean": {"r²SCAN": -0.02, "LAK": -0.01, "HSE06": -0.03}, "standard_deviation": {"r²SCAN": 0.06, "LAK": 0.06, "HSE06": 0.06}, "least": {"r²SCAN": -0.13, "LAK": -0.12, "HSE06": -0.13}, "most": {"r²SCAN": 0.07, "LAK": 0.07, "HSE06": 0.07}}}